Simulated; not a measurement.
{"step": "AlF* → Al* + F*", "face": "Rh(211)", "about": "Part of a network of reactions for the thermal atomic layer deposition of Rh on itself. The slab was cut from the crystal at rev-vdW-DF2's lattice (a = 3.811 Å), and is 8.4 Å thick, with its lowest 50% of atoms held. It has (111) terraces three atoms wide, between (100) steps. In rev-vdW-DF2's tests of this slab with Cl, CO and an adatom, a finer k-mesh than the energies' moved an energy of adsorption by up to 0.02 eV (1.3%), a wider cell (where the site was the same) by 0.006 eV (0.4%), and more held layers by 0.03 eV (1.7%), where the percentages are of those energies' mean size. The clean slab has no moment in rev-vdW-DF2, but r²SCAN+rVV10 has a magnetic state that is 2 meV an atom lower, which isn't used.", "method": "Plane-wave PAW DFT in our DFT code. rev-vdW-DF2 made the structures and vibrations, from starts that learned potentials proposed, and r²SCAN+rVV10, optB88-vdW and RPBE are single points on those structures. optB88-vdW is close kin to rev-vdW-DF2, so their agreement shows little, and RPBE has no dispersion, so it binds large fragments too weakly. A star marks what is adsorbed. Each fragment is alone in its cell on a clean face, where a film that grows is crowded and rough. Energies are electronic, with no zero-point energy unless they say so. The slab is Rh72, with its lowest 36 atoms held, in a cell of 1.07 nm² by 25 Å, with a dipole correction. Its k-mesh is 2×2 shifted for structures and 3×3 for energies, which are extrapolated from a Gaussian smearing of 0.2 eV. Each energy had a search for lower electronic states. rev-vdW-DF2's also tested for a magnet, and the other methods have spin only where it found one. Wavenumbers are with the slab held still, so by the reduced mass the stretch of a bond to one of its atoms is too low, by up to about half where that atom is much the lighter. Reactants and products are each at their lowest found, and apart, from runs that aren't among those timed here. Free molecules and solids were relaxed in rev-vdW-DF2 too, in cells and meshes of their own, and each method has one cutoff for them and the slab. Atoms count as bonded within 1.22 times the sum of their covalent radii plus 0.1 Å, and hollows of different stacking aren't told apart.", "search": "The learned potential PET-MAD began 18 scans and 40 guesses with the bonds half made, and refined the lowest, which it also tried at 24 other places. Another learned potential climbed from 32 copies of the lowest tops. DFT tried 2 of the lowest paths, and a lower one may exist. Moves between sites and conformers are taken to be faster than the step. One calculator jumped between all these structures, which is the likely cause of any warning on its trajectory's energy.", "known_errors": ["Against 15 barriers of small molecules on Ru, Rh, Ir and NiAl, derived from measurements (three are those of functionals that match molecular beams, one of them RPBE), the mean absolute error was 0.41 eV (46% of the mean size) in rev-vdW-DF2, 0.50 (55%) in r²SCAN+rVV10, 0.35 (39%) in optB88-vdW and 0.16 (18%) in RPBE. On average rev-vdW-DF2 put the 7 from the gas 0.56 eV (77%) too low, the 5 splittings on the surface 0.29 eV (31%) too low and the 3 recombinations 0.28 eV (22%) too high. In rev-vdW-DF2, 29 differences between them of over 0.2 eV (0.87 on average) were 58% off, and 86% had the right sign. So rev-vdW-DF2 missed our pass mark (0.2 eV and 25%, with differences under 50% off and 85% right in sign). RPBE met it. Trends between faces are barely tested. No measured case had a halogen, a precursor or a large ligand, or was on Mo or a silicide.", "In all 26 whole reactions that were checked against tabulated enthalpies (of metal halides, carbonyls and RuO₄), all four methods put the way from the gaseous precursor to the film too far uphill, by a mean 1.6 to 1.9 eV a molecule (47% to 57% of the mean size). Their spread doesn't show this error, and how it's shared among the steps is unknown.", "A random 162 steps were searched again on PET-MAD alone, about three times as hard and from another seed. In rev-vdW-DF2 its top was over 0.1 eV lower (about 14% of a typical barrier) in 24, and that much higher in 11. Only 10 of the lower ones were converged saddles that lead to the products, and those were at most 0.5 eV lower.", "As a test of the program alone, VASP made r²SCAN+rVV10 single points on the same structures for 1099 steps of smaller fragments without spin. Its barriers differed from our DFT code's by a mean 0.004 eV (0.6% of their mean size), and by at most 0.03."], "outcome": "The top is a saddle that was converged on DFT's forces, with a negative curvature along its mode. DFT relaxations from its two sides gave the structures before and after it. Those could stop at 0.05 eV/Å, so either may be a shelf and no true minimum.", "top_above_the_reactants_eV": {"rev-vdW-DF2": 1.69, "r²SCAN+rVV10": 1.79, "optB88-vdW": 1.71, "RPBE": 1.79, "range": "0.10 eV, 6% of their mean size (0.10 eV without RPBE)"}, "top_above_the_free_molecule_eV": {"rev-vdW-DF2": -2.14, "r²SCAN+rVV10": -2.69, "optB88-vdW": -2.04, "RPBE": -1.61, "range": "1.08 eV, 51% of their mean size (0.65 eV without RPBE)", "signs": "agree"}, "reaction_energy_eV": {"rev-vdW-DF2": 1.23, "r²SCAN+rVV10": 1.23, "optB88-vdW": 1.25, "RPBE": 1.36, "range": "0.13 eV, 10% of their mean size (0.02 eV without RPBE)", "signs": "agree"}, "rates": {"about": "By transition-state theory, at kT/h over the highest in free energy of the top and the two sides, with no tunnelling, diffusion or count of equivalent paths. Where two fragments meet, a constant is per site, and is to be multiplied by both coverages. The adsorbate's atoms vibrate harmonically on a rigid slab, with imaginary modes and those under 50 cm⁻¹ raised to that, which understates the entropy of what is loosely bound.", "°C": [200, 300, 400], "forward": {"rev-vdW-DF2_zero_point_change_to_the_top_eV": -0.02, "rev-vdW-DF2_prefactor_over_the_top_at_300_°C_per_s": "2.8e+12", "log10_rate_constant_per_s": {"rev-vdW-DF2": [-5.3, -2.2, 0.0], "r²SCAN+rVV10": [-6.4, -3.1, -0.8], "optB88-vdW": [-5.5, -2.3, -0.1], "RPBE": [-6.4, -3.1, -0.7], "range": [1.1, 0.9, 0.8], "range_without_RPBE": [1.1, 0.9, 0.8]}}, "backward": {"rev-vdW-DF2_zero_point_change_to_the_top_eV": -0.02, "rev-vdW-DF2_prefactor_over_the_top_at_300_°C_per_s": "7.1e+12", "log10_rate_constant_per_s": {"rev-vdW-DF2": [8.1, 8.9, 9.5], "r²SCAN+rVV10": [7.0, 8.1, 8.8], "optB88-vdW": [8.2, 9.0, 9.6], "RPBE": [8.4, 9.2, 9.8], "range": [1.4, 1.1, 1.0], "range_without_RPBE": [1.2, 0.9, 0.8]}}, "from_the_gas": {"about": "Of an ideal gas that is trapped at every collision, and then either leaves or takes this step, on 15 sites a nm².", "collisions_per_site_and_s_at_10_Pa": [12000.0, 11000.0, 10000.0], "log10_chance_per_collision": {"rev-vdW-DF2": [0.0, 0.0, 0.0], "r²SCAN+rVV10": [0.0, 0.0, 0.0], "optB88-vdW": [0.0, 0.0, 0.0], "RPBE": [0.0, 0.0, 0.0], "range": [0.0, 0.0, 0.0], "range_without_RPBE": [0.0, 0.0, 0.0]}}}, "in_rev-vdW-DF2": {"apart": {"AlF*": "Al to 5 Rh", "Al*": "Al to 5 Rh", "F*": "F to 2 Rh"}, "along_the_path": {"before": {"eV_against_the_top_on_the_structures_mesh": -1.68, "parting_Al1–F2_Å": 1.67, "bonded": "Al to 5 Rh"}, "top": {"eV_against_the_top_on_the_structures_mesh": 0.0, "parting_Al1–F2_Å": 2.66, "bonded": "Al to 5 Rh; F to 1 Rh"}, "after": {"eV_against_the_top_on_the_structures_mesh": -0.4, "parting_Al1–F2_Å": 3.62, "bonded": "Al to 5 Rh; F to 2 Rh"}}, "at_the_top": {"bonds_to_the_slab_Å": {"Al1–Rh(s)": [2.49, 2.49, 2.58, 2.59, 2.59], "F2–Rh(s)": [2.03]}, "bader_charge_e": 0.81, "bader_charges_e": {"Al1": 1.46, "F2": -0.65}, "work_function_eV": {"clean": 5.15, "with_it": 5.34}, "d_band_centre_of_the_bonded_atoms_when_clean_eV": -1.76, "largest_move_of_a_slab_atom_Å": 0.11, "wavenumbers_cm-1": "178i 68 174 213 266 402", "structure_Å": "Al1 0.00 0.00 0.64; F2 0.82 -2.29 1.72; Rh(s) -1.02 0.97 -1.41; Rh(s) 1.13 -0.79 -1.43; Rh(s) 1.43 1.76 -0.61; Rh(s) -2.40 -0.77 0.04; Rh(s) -0.32 -2.50 0.05"}}, "notes": ["No barrier was sought between the gas and its adsorbed state."], "run_times": ["a search for a fragment's poses with the learned potential PET-MAD (74 atoms): 135 s on 16 vCPUs (Intel Xeon).", "a search for a step's saddles with the learned potential PET-MAD (74 atoms): 1,040 s on 16 vCPUs (AMD EPYC).", "rev-vdW-DF2 search for a saddle and its ends in our DFT code, with the learned potential PET-MAD choosing the steps (74 atoms): 1,330 s on 16 vCPUs (Intel Xeon).", "rev-vdW-DF2 relaxation of a slab in our DFT code (72 atoms): 34 s on 16 vCPUs (AMD EPYC).", "rev-vdW-DF2 single point on a slab in our DFT code, with a search for lower electronic states, 3 runs (72 to 74 atoms): 25 to 363 s each on 16 vCPUs (AMD EPYC).", "r²SCAN+rVV10 single point on a slab in our DFT code, with a search for lower electronic states, 2 runs (72 to 74 atoms): 122 to 181 s each on 16 vCPUs (AMD EPYC).", "optB88-vdW single point on a slab in our DFT code, with a search for lower electronic states, 2 runs (72 to 74 atoms): 38 to 64 s each on 16 vCPUs (AMD EPYC).", "RPBE single point on a slab in our DFT code, with a search for lower electronic states, 2 runs (72 to 74 atoms): 29 to 38 s each on 16 vCPUs (AMD EPYC).", "searches for saddles and their ends with a learned potential, and not DFT (74 atoms): 17 s on one shared H100.", "rev-vdW-DF2 force constants of an adsorbate by finite differences in our DFT code (74 atoms): 262 s on 16 vCPUs (Intel Xeon)."]}